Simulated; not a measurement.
{"formula": "CdTiO3", "space_group": "R-3", "property": "lattice thermal conductivity", "of": {"temperature_K": 300}, "method": {"name": "the phonons' Boltzmann equation with three-phonon, four-phonon and isotope scattering, and wave-like tunnelling between branches, on forces from r²SCAN", "program": "The DFT code, phono3py 4.13 and FourPhonon 1.3, with our own scripts for the force constants", "known_error": "In our test of r²SCAN near 300 K on 44 crystals that are bonded in three dimensions, it lay typically 13% above single crystals' measured values and 50% above polycrystals', and one in ten was off by a factor of 2."}, "notes": ["The crystal is taken as perfectly ordered, and any mixing of its elements on one kind of site, as in a solid solution, would usually lower the conductivity, and greatly if their masses differ widely.", "The conductivity is a mean over directions, for the perfect lattice as it is at 0 K, whether or not that survives to this temperature.", "The force constants were fitted to the forces in 142 randomly displaced supercells, with Born charges found by perturbation theory with r²SCAN.", "The strongest bonds set the cubic forces' share, which says little of a loosely held atom.", "The carriers' medians are weighted by the heat that each mode carries, and that of the free path needn't be the product of the other two. These medians follow whichever modes still carry the heat, so more scattering can raise them.", "Branches are counted from the lowest at each wavevector.", "The phonons' mesh has 1,089 wavevectors, and a listed mode's share of the heat is that of all its equivalent wavevectors together. The modes nearest Γ also stand for the longer waves that the mesh misses, so their shares, and those of the lowest frequencies, depend on the mesh.", "Tunnelling between branches is in the conductivity, and is left out of the shares of the heat and of the medians.", "Wavevectors q are in the reciprocal axes of the conventional cell.", "The remaining notes are on the crystal's structure and ground state.", "In a wide-gap oxide of Ti, V, Nb, Ta, Mo or W, the gap in r²SCAN is typically 0 to 15% below the measured edge of absorption, by our tests."], "values": {"conductivity_W_per_m_K": 6.1, "conductivity_by_axis_W_per_m_K": {"a": 6.4, "b": 6.4, "c": 5.6}, "isotopically_pure_conductivity_W_per_m_K": 6.2, "conductivity_in_100_nm_grains_W_per_m_K": 3.8, "conductivity_by_axis_within_one_100_nm_grain_W_per_m_K": {"a": 4.0, "b": 4.0, "c": 3.4}, "frequency_below_which_heat_is_carried_in_100_nm_grains_cm-1": {"50%": 73, "90%": 271}, "percent_of_heat_by_the_lowest_three_branches_in_100_nm_grains": 68, "lattice_thermal_diffusivity_mm2_per_s": 2.2, "isochoric_heat_capacity_MJ_per_m3_K": 2.74, "heat_carriers": {"median_free_path_nm": 55, "median_speed_km_per_s": 3.3, "median_lifetime_ps": 15, "percent_of_heat_capacity_that_carries_half_the_heat": 0.43}, "frequency_below_which_heat_is_carried_cm-1": {"50%": 56, "90%": 201}, "percent_of_heat_by_frequency_cm-1": {"0 to 50": 46, "50 to 100": 35, "100 to 150": 6, "150 to 200": 2, "200 to 250": 3, "250 to 300": 2, "300 to 350": 1, "over 350": 4}, "percent_of_heat_by_branch": {"1": 21, "2": 32, "3": 28, "4": 2, "5": 2, "6": 2, "7 to 30": 13}, "modes_that_carry_the_most_heat": [{"branch": 3, "at": "q = (1/11, 0, 0)", "equivalent_wavevectors": 6, "frequency_cm-1": 47, "speed_km_per_s": 6.8, "lifetime_ps": 43, "percent_of_heat": 11.0}, {"branch": 2, "at": "q = (1/11, 0, 0)", "equivalent_wavevectors": 6, "frequency_cm-1": 24, "speed_km_per_s": 3.6, "lifetime_ps": 65, "percent_of_heat": 4.7}, {"branch": 3, "at": "q = (0, 0, 1/3)", "equivalent_wavevectors": 2, "frequency_cm-1": 45, "speed_km_per_s": 5.9, "lifetime_ps": 55, "percent_of_heat": 4.6}, {"branch": 2, "at": "q = (1/11, 0, 1/3)", "equivalent_wavevectors": 6, "frequency_cm-1": 34, "speed_km_per_s": 3.3, "lifetime_ps": 70, "percent_of_heat": 4.2}, {"branch": 3, "at": "q = (1/11, 0, 1/3)", "equivalent_wavevectors": 6, "frequency_cm-1": 62, "speed_km_per_s": 6.0, "lifetime_ps": 17, "percent_of_heat": 3.5}, {"branch": 1, "at": "q = (0, 1/11, 1/3)", "equivalent_wavevectors": 6, "frequency_cm-1": 31, "speed_km_per_s": 3.7, "lifetime_ps": 41, "percent_of_heat": 3.1}, {"branch": 2, "at": "q = (0, 1/11, 1/3)", "equivalent_wavevectors": 6, "frequency_cm-1": 35, "speed_km_per_s": 3.3, "lifetime_ps": 50, "percent_of_heat": 3.0}, {"branch": 3, "at": "q = (0, 1/11, 1/3)", "equivalent_wavevectors": 6, "frequency_cm-1": 59, "speed_km_per_s": 5.7, "lifetime_ps": 14, "percent_of_heat": 2.4}], "heat_capacity_weighted_anharmonic_linewidth_percent_of_frequency": 2.9, "cubic_forces_at_classical_thermal_displacements_percent_of_harmonic": 15, "four_phonon_percent_of_heat_carrying_phonons_scattering": 8, "tunnelling_percent_of_conductivity": 7}, "structure": {"cell": {"a": 5.247, "c": 14.866}, "sites": [["Cd", "6c", 0, 0, 0.1368], ["Ti", "6c", 0, 0, 0.3505], ["O", "18f", 0.0112, 0.3896, 0.9259]], "relaxed_in": "r²SCAN", "starting_structure": "a calculated one from the Materials Project"}, "ground_state": {"method": "r²SCAN", "program": "dft", "energy_above_hull_meV_per_atom": 0, "magnetic_order": "none"}, "notes_on_the_results": {"notes": ["The conductivity would be 8% higher without four-phonon scattering, and unchanged in the relaxation-time approximation.", "Our own correction for the longest sound waves, which phono3py's mesh samples poorly, gives 15% of the conductivity.", "The grains' walls are taken to scatter every phonon. The conductivity in grains includes 0.42 W/(m K) of tunnelling, which was calculated again with the walls' scattering added to the modes' widths. The values by axis within one grain include tunnelling.", "Tunnelling isn't calculated again for the mean values without four-phonon scattering and with one isotope of each element, but is held at 0.42 W/(m K).", "By the fitted force constants, the lowest optical mode at Γ is 114 cm⁻¹, moving the atoms mostly along c, with 96% of its kinetic energy on Cd; and the lowest mode of the waves that double the cell, at q = (1/2, 0, 1/2), is 74 cm⁻¹, moving the atoms mostly perpendicular to c, with 78% of its kinetic energy on Cd and 15% on O. A mode can be low because its atoms are heavy, so these shares needn't show which atom is held most loosely.", "A separate calculation of its harmonic spectrum, by frozen waves, found no imaginary mode at its own wavevectors."]}, "run_times": {"this_property": ["Drawing of randomly displaced supercells: 2 s on 4 vCPUs (AMD EPYC).", "r²SCAN single point, 146 runs: from 5 s (30 atoms, 9 k-points) to 58 s (40 atoms, 12 k-points) on 4 vCPUs, summing to 51 min.", "r²SCAN DFPT permittivity and Born charges with their ground state (10 atoms, 98 k-points, further k-points of its own for the field's response): 14 s on 4 vCPUs (Intel Xeon 6975P-C).", "phono3py and FourPhonon, phonon Boltzmann transport with three-phonon scattering and randomly sampled four-phonon processes, after a fit of force constants to given forces (10 atoms, 1,089 three-phonon q-points): 4.0 min on 16 vCPUs (AMD EPYC).", "Together these used 4.5 vCPU-hours."]}}